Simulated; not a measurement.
{"formula": "NpBr2F", "space_group": "R3m", "property": "one free layer's structure and bands, and the energy to peel it off the crystal", "method": {"name": "r²SCAN+rVV10, with HSE06 for the gap that is marked so", "program": "dft", "known_error": "Layers with moments or a Hubbard U are all but untested against measurement, and in our tests of r²SCAN+rVV10 on others its exfoliation energies lay within the wide scatter of measurements for three crystals and 35% under the one measurement for a fourth, the gaps of 11 monolayers were on average a fifth narrower than tunnelling spectra give on a substrate (which itself narrows them), and the ionisation energies of three dichalcogenides were within 0.15 eV of the usual values on a substrate, so that with the narrow gaps their affinities came out 0.4 to 0.6 eV too large, while wide-gap BN's ionisation energy was 1.5 eV too small. Those tests were all without HSE06."}, "notes": ["Here k is in the reciprocal vectors of the layer's cell.", "The f electrons may fill other orbitals in each run in HSE06 or with spin–orbit coupling, which isn't checked, so those gaps are less sure.", "The layer is polar, so its ionisation energies and affinities are for its lower face and then its upper one, by the heights in its structure.", "The layer's other figures leave out spin–orbit coupling.", "The free layer keeps the order of spins that it has within the crystal, and no other was tried.", "The shortest contact between the crystal's layers is Br–Br.", "The layer was relaxed with about 14 Å of vacuum between its images, keeping its symmetry, and wasn't tested for distortions or unstable vibrations. Its cell is converged to about 0.3% by its stress, with any steps made between relaxations in fixed cells.", "The space group and the ground state are the bulk crystal's, as are the sizes of the errors in the later notes, though their warnings about the method hold for the layer too.", "The remaining notes are on the crystal's structure and ground state.", "A partly filled 5f shell has several states in r²SCAN, and a calculation can end in one that is up to 0.1 eV per atom above the lowest, with another gap and another ranking of the magnetic orders.", "The ground state's moments on neptunium are the spins alone, without the orbital moments that spin–orbit coupling brings. The real moments on neptunium, and their order, may be quite different, or they may vanish.", "r²SCAN puts the filled 5f levels of neptunium too high and the empty ones too low, so the real gap may be much wider than r²SCAN's, as it was by 1.5 to 2 eV in our tests of three dioxides.", "With spin–orbit coupling a gap in r²SCAN+rVV10 is usually too narrow, so it needn't be nearer the real one than the gap without.", "r²SCAN+rVV10 can choose the wrong magnetic order, or give one to a crystal that really has none."], "caution": "Some of these results are doubtful; see the notes after them.", "values": {"exfoliation_energy_meV_per_Å2": 12.4, "exfoliation_energy_meV_per_atom": 46, "layer_band_gap_eV": 1.88, "layer_gap_is_direct": null, "layer_least_direct_gap_within_one_spin_eV": 1.91, "layer_least_direct_gap_at": "a point near k = (0.07, 0.04)", "layer_band_gap_hse06_eV": 3.44, "layer_band_gap_with_spin_orbit_eV": 1.7, "layer_ionisation_energy_eV": [5.65, 5.97], "layer_electron_affinity_eV": [3.78, 4.1], "layer_step_in_vacuum_level_eV": 0.32, "layer_magnetic_order": "ferromagnetic", "layer_net_moment_μB_per_formula_unit": 4.0, "layer_thickness_between_outermost_nuclei_Å": 3.9, "layer_strain_when_freed_percent": 0.0, "layer_spacing_in_the_crystal_Å": 6.97, "shortest_contact_between_layers_Å": 3.9}, "structure": {"free_layer": {"layer_group_in_its_standard_setting": "p3m1", "cell": {"a": 4.145, "b": 4.145, "gamma": 120.0}, "columns": ["element", "x", "y", "height_Å", "moment_within_its_sphere_μB"], "atoms": [["Np", 0.0, 0.0, 0.002, 3.5], ["Br", 0.3333, 0.6667, -1.951, -0.02], ["Br", 0.3333, 0.6667, 1.951, -0.02], ["F", 0.6667, 0.3333, 0.024, 0.01]], "relaxed_in": "r²SCAN+rVV10"}, "bulk_crystal": {"cell": {"a": 4.145, "c": 20.914}, "sites": [["Np", "3a", 0, 0, 0], ["Br", "3a", 0, 0, 0.2407], ["Br", "3a", 0, 0, 0.4269], ["F", "3a", 0, 0, 0.6682]], "relaxed_in": "r²SCAN+rVV10", "starting_structure": "a calculated one from the Alexandria database"}}, "ground_state": {"method": "r²SCAN+rVV10", "program": "dft", "energy_above_hull_meV_per_atom": 0, "magnetic_order": "ferromagnetic", "kind_of_order_is_decided_in_this_method": false}, "notes_on_the_results": {"notes": ["The layer's gap comes out indirect, with its valence top at Γ and its conduction bottom at a point 0.4 of the way from Γ to M, but by under 0.1 eV, too little for the method to settle.", "In HSE06, by the DFT code, at the same positions and without spin–orbit coupling or a dipole correction, the layer's gap is 3.44 eV. The crystal's gap in HSE06 is 3.43 eV.", "In the DFT code's r²SCAN+rVV10, with no dipole correction, the layer's gap is 1.70 eV with spin–orbit coupling and 1.88 eV without. The run with the coupling was started with the spins along the layer's normal.", "The layer keeps about the crystal's gap, which suggests that its f electrons fill the same orbitals. If they don't, the exfoliation energy may be far off.", "The remaining notes are on the crystal's structure and ground state.", "The magnetic order is undecided, since the lowest states are too close to rank with confidence."]}, "run_times": {"this_property": ["r²SCAN+rVV10 single point, 4 runs (4 atoms, spin-polarised): from 56 s (36 k-points, cell with vacuum) to 1.8 min (144 k-points) on 4 vCPUs (Intel Xeon), summing to 4.9 min.", "r²SCAN+rVV10 relaxation in a fixed cell (4 atoms, 36 k-points, spin-polarised, cell with vacuum, 3 steps): 95 s on 4 vCPUs (Intel Xeon).", "r²SCAN+rVV10 single point with band energies, 5 runs (4 atoms, 36 k-points, spin-polarised, cell with vacuum): from 59 s (bands at 16 k-points) to 2.6 min (bands at 55 k-points) on 4 vCPUs (Intel Xeon), summing to 7.4 min.", "HSE06 single point with band energies, 4 runs (4 atoms, spin-polarised): from 28 s (64 k-points, bands at 3 k-points) to 2.8 min (36 k-points, bands at 6 k-points, cell with vacuum) on 16 vCPUs, summing to 5.7 min.", "PBEsol+U single point, 4 runs (4 atoms, spin-polarised): from 7 s (36 k-points) to 14 s (16 k-points, cell with vacuum) on 4 vCPUs (Intel Xeon), summing to 45 s.", "PBEsol+U search for the lowest filling of the orbitals, 2 runs (4 atoms, spin-polarised, light settings): 15 s (36 k-points) and 18 s (16 k-points, cell with vacuum) on 4 vCPUs (Intel Xeon).", "r²SCAN+rVV10+SOC single point with band energies (4 atoms, 36 k-points, bands at 16 k-points, cell with vacuum): 4.9 min on 4 vCPUs (Intel Xeon).", "r²SCAN+rVV10+SOC single point with band energies (4 atoms, 36 k-points, with a search for the band edges over many further k-points, cell with vacuum): 29 s on 16 vCPUs (AMD EPYC).", "Together these used 3.0 vCPU-hours."]}}